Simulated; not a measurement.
{"formula": "BaMg2AgAu", "space_group": "I4mm", "property": "Bader charges", "method": {"name": "r²SCAN, with Bader's analysis of the density", "program": "our DFT code", "known_error": "In our tests on over 100 crystals, our DFT code's and VASP's mean charges of an element differed by 0.01 e in the median, and by about 0.3 e at most, in perchlorates, where our DFT code's match a calculation with all the electrons."}, "notes": ["A Bader charge is not an oxidation state: in a salt it's usually smaller, and in an alloy it also counts how the atoms share the space.", "Our own script averages the atoms' charges, and gives any maximum of the density on a bond between two like atoms of a non-metal or metalloid to those atoms.", "Electrons between the atoms, as in an electride, count as an atom's unless the density has a maximum there.", "The values leave out spin–orbit coupling."], "structure": {"cell": {"a": 4.506, "c": 12.744}, "sites": [["Ba", "2a", 0, 0, 0], ["Mg", "4b", 0, 0.5, 0.2445], ["Ag", "2a", 0, 0, 0.3829], ["Au", "2a", 0, 0, 0.6168]], "relaxed_in": "r²SCAN", "starting_structure": "a calculated one from the Open Quantum Materials Database"}, "values": {"mean_charges_e": {"Ba": 1.25, "Mg": 1.34, "Ag": -1.73, "Au": -2.2}, "mean_basin_volumes_Å3": {"Ba": 28.4, "Mg": 9.3, "Ag": 39.7, "Au": 42.6}}, "ground_state": {"method": "r²SCAN", "program": "our DFT code", "energy_above_hull_meV_per_atom": 20, "magnetic_order": "none"}, "run_times": {"this_property": ["Our DFT code, r²SCAN single point with Bader charges (5 atoms, 800 k-points): 17 s on 4 vCPUs (AMD EPYC)."]}}